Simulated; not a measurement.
{"formula": "NaAlO2", "space_group": "Pna2_1", "property": "surface energy and band edges", "of": {"face": "(0 1 0)", "termination": "O, with NaAl at 0.34 Å beneath it as cut"}, "method": {"name": "r²SCAN on a slab, with HSE06 for the band edges that are marked so", "program": "dft", "known_error": "In our tests on ten faces, ionisation energies were on average 0.4 eV off in HSE06 and 0.8 in r²SCAN, and up to 1.1 and 1.7 too low (MgO), and seven faces' affinities 0.3 and 0.4 eV off on average, and up to 0.9 and 1.2; the surface energy is untested."}, "notes": ["The band edges are the crystal's own, and leave out the face's states in the gap.", "The cut breaks 7.1 Al–O (1.77 Å) and 7.1 Na–O (2.30 Å) bonds per nm², for the two new faces together.", "The slab is bare and stoichiometric. A learned potential (PET-OMat) chose its cut and starting positions, from which r²SCAN relaxed it, with its middle held. A reconstruction may have been missed.", "The remaining notes are on the crystal's structure and ground state.", "The gap in r²SCAN is typically 20 to 30% too narrow, by our tests."], "values": {"surface_energy_J_per_m2": 1.6, "ionisation_energy_eV": 6.62, "electron_affinity_eV": 2.0, "ionisation_energy_hse06_eV": 7.4, "electron_affinity_hse06_eV": 1.72, "gap_at_face_eV": 3.81, "filled_surface_states_above_valence_top_eV": 0.7, "empty_surface_states_below_conduction_bottom_eV": 0.11, "tensile_surface_stress_averaged_over_directions_N_per_m": -0.2, "outer_atoms_move_out_from_slab_middle_A": {"O": -0.1}}, "structure": {"cell": {"a": 5.388, "b": 7.007, "c": 5.202}, "sites": [["Na", "4a", 0.0674, 0.1227, 0], ["Al", "4a", 0.0621, 0.6259, 0.0174], ["O", "4a", 0.0333, 0.5785, 0.3487], ["O", "4a", 0.1229, 0.1728, 0.4454]], "relaxed_in": "r²SCAN", "starting_structure": "a calculated one from the Materials Project", "slab": {"atoms": 48, "thickness_A": 21.0, "surface_cell": {"a": 5.2, "b": 5.39, "gamma": 90.0}}}, "ground_state": {"method": "r²SCAN", "program": "dft", "energy_above_hull_meV_per_atom": 0, "magnetic_order": "none"}, "notes_on_the_results": {"notes": ["Another cut of this face gives 1.66 J/m²."]}, "run_times": {"this_property": ["The learned potential PET-OMat, first guess at the structure, which DFT may not use (16 atoms): 9 s on 4 vCPUs (AMD EPYC).", "The learned potential PET-OMat, screening and relaxations of candidate slabs, 3 runs (at most 128 atoms): from 61 s (1 face) to 11 min (12 faces) on 16 vCPUs, summing to 15 min.", "r²SCAN relaxation in a fixed cell, 2 runs (cell with vacuum, 6 steps): 49 s (32 atoms, 12 k-points) and 50 s (48 atoms, 8 k-points) on 4 vCPUs (Intel Xeon 6975P-C).", "r²SCAN relaxation in a fixed cell, 6 runs (cell with vacuum): from 12 s (32 atoms, 12 k-points, 4 steps) to 36 s (80 atoms, 8 k-points, 7 steps) on 16 vCPUs (Intel Xeon), summing to 2.2 min.", "r²SCAN single point, 12 runs: from 7 s (16 atoms, 60 k-points) to 77 s (48 atoms, 12 k-points, cell with vacuum) on 4 vCPUs, summing to 5.4 min.", "r²SCAN single point, 3 runs (cell with vacuum): from 21 s (48 atoms, 16 k-points) to 28 s (80 atoms, 12 k-points) on 16 vCPUs (Intel Xeon), summing to 70 s.", "r²SCAN single point with band energies, 4 runs (cell with vacuum): from 36 s (48 atoms, 16 k-points, bands at 28 k-points) to 78 s (80 atoms, 12 k-points, bands at 22 k-points) on 16 vCPUs (Intel Xeon), summing to 3.7 min.", "r²SCAN single point with band energies, 2 runs (16 atoms, bands at 1 k-point): 6 s (36 k-points) and 7 s (32 k-points) on 4 vCPUs (Intel Xeon).", "HSE06 single point with band energies (16 atoms, 36 k-points, bands at 1 k-point): 10 s on 16 vCPUs (AMD EPYC).", "HSE06 single point, 4 runs (cell with vacuum): from 24 s (32 atoms, 9 k-points) to 73 s (48 atoms, 6 k-points) on 16 vCPUs (Intel Xeon), summing to 3.2 min.", "Together these used 7.2 vCPU-hours.", "These runs were for 4 cuts of its faces together."]}}